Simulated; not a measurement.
{"formula": "K4HgAs2", "space_group": "R-3m", "property": "surface energy and band edges", "of": {"face": "(0 0 0 1)", "termination": "K, with As at 1.02 Å beneath it as cut"}, "method": {"name": "r²SCAN+rVV10 on a slab, with HSE06 for the band edges that are marked so", "program": "dft", "known_error": "In our tests on ten faces, ionisation energies were on average 0.4 eV off in HSE06 and 0.8 in r²SCAN, and up to 1.1 and 1.7 too low (MgO), and seven faces' affinities 0.3 and 0.4 eV off on average, and up to 0.9 and 1.2; the surface energy is untested."}, "notes": ["The cut breaks 7.1 K–As (3.27 Å) bonds per nm², for the two new faces together.", "The slab is bare and stoichiometric. A learned potential (PET-OMat) chose its cut and starting positions, from which r²SCAN+rVV10 relaxed it, with its middle held. A reconstruction may have been missed.", "The values leave out spin–orbit coupling.", "The remaining notes are on the crystal's structure and ground state.", "Without spin–orbit coupling, a narrow gap in r²SCAN+rVV10 of a compound of Sb, Te, Hg or Tl can be too wide as well as too narrow."], "structure": {"cell": {"a": 5.7, "c": 27.749}, "sites": [["K", "6c", 0, 0, 0.2073], ["K", "6c", 0, 0, 0.3878], ["Hg", "3a", 0, 0, 0], ["As", "6c", 0, 0, 0.0894]], "relaxed_in": "r²SCAN+rVV10", "starting_structure": "a measured one from the Crystallography Open Database", "slab": {"atoms": 21, "thickness_A": 27.7, "surface_cell": {"a": 5.7, "b": 5.7, "gamma": 120.0}}}, "values": {"surface_energy_J_per_m2": 0.22, "ionisation_energy_eV": 2.54, "electron_affinity_eV": 1.47, "ionisation_energy_hse06_eV": 2.78, "electron_affinity_hse06_eV": 1.35, "gap_at_face_eV": 1.07, "tensile_surface_stress_averaged_over_directions_N_per_m": 0.3, "outer_atoms_move_out_from_slab_middle_A": {"K": -0.07}}, "ground_state": {"method": "r²SCAN+rVV10", "program": "dft", "energy_above_hull_meV_per_atom": 0, "magnetic_order": "none"}, "run_times": {"this_property": ["The learned potential PET-OMat, first guess at the structure, which DFT may not use (7 atoms): 9 s on 4 vCPUs (Intel Xeon).", "The learned potential PET-OMat, screening and relaxations of candidate slabs, 3 runs (at most 128 atoms): from 57 s (1 face) to 5.6 min (14 faces) on 16 vCPUs (AMD EPYC), summing to 7.6 min.", "r²SCAN+rVV10 relaxation in a fixed cell (14 atoms, 9 k-points, cell with vacuum, 4 steps): 17 s on 4 vCPUs (AMD EPYC).", "r²SCAN+rVV10 relaxation in a fixed cell, 5 runs (cell with vacuum): from 8 s (21 atoms, 9 k-points, 2 steps) to 37 s (42 atoms, 8 k-points, 4 steps) on 16 vCPUs (AMD EPYC), summing to 1.9 min.", "r²SCAN+rVV10 single point, 7 runs: from 6 s (14 atoms, 9 k-points, cell with vacuum) to 15 s (21 atoms, 9 k-points, cell with vacuum) on 4 vCPUs (AMD EPYC), summing to 76 s.", "r²SCAN+rVV10 single point, 5 runs (cell with vacuum): from 12 s (21 atoms, 16 k-points) to 24 s (35 atoms, 16 k-points) on 16 vCPUs (AMD EPYC), summing to 87 s.", "r²SCAN+rVV10 single point with band energies, 3 runs (cell with vacuum): from 12 s (21 atoms, 16 k-points, bands at 12 k-points) to 55 s (42 atoms, 15 k-points, bands at 18 k-points) on 16 vCPUs, summing to 1.9 min.", "r²SCAN+rVV10 single point with band energies, 2 runs (7 atoms, bands at 1 k-point): 6 s (32 k-points) and 7 s (64 k-points) on 4 vCPUs (AMD EPYC).", "HSE06 single point with band energies (7 atoms, 64 k-points, bands at 1 k-point): 14 s on 16 vCPUs (Intel Xeon).", "HSE06 single point, 3 runs (cell with vacuum): from 16 s (14 atoms, 9 k-points) to 91 s (28 atoms, 6 k-points) on 16 vCPUs (AMD EPYC), summing to 2.6 min.", "Together these used 4.3 vCPU-hours.", "These runs were for 3 cuts of its faces together."]}}